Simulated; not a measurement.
{"what": "One Ar atom of 75 eV hits bare Cu(111), along the normal, as an ion from a plasma would", "aimed_at": "a point 0.1 Å from the middle of the widest gap between the top atoms", "series": "Other records change one of the energy, the projectile, the angle, the aim and the surface.", "method": "Born–Oppenheimer dynamics on r²SCAN forces from plane-wave PAW DFT in VASP, at a cutoff of 400 eV, with the PAW files Cu and Ar_GW, the Γ point, Gaussian smearing of 0.2 eV and no dipole correction. Our script moved the atoms by velocity Verlet, with a varying time step. The slab was relaxed in r²SCAN, to forces of 0.03 eV/Å, and starts at rest, with no thermal or zero-point motion. The Ar arrives as a neutral atom with 75 eV far from the surface, and stands for an ion that has been neutralised on its way in. The atoms at the slab's back are on weak springs, with friction and a mass of at least 16 daltons, so that they take up the shock as a deep solid would. Atoms over 5.2 Å to the side of the first contact have a weaker friction, which takes up what would have spread sideways, unless the projectile has touched them or they're off their sites. Spin-polarised states are tried as atoms come loose, but only for H and for those with two or more unpaired electrons when free, and not always for fast ones, which can be taken out from 1 Å beyond a bond's length. If a trial's state is lower, and the atom or group that gains the moment is loose, that gets the difference back as motion, having been pulled back by too high a state. Otherwise the difference is lost. Whatever comes clear of the slab is taken out of the cell, and its energy is corrected for the rest of its way by calculating it and the slab apart. The run ends 60 fs after the last atom had 1 eV or was on its way out, or at a limit of time or steps. It goes on for up to 510 fs after the hardest collision while a halogen, or a projectile heavier than He, is driven in and most of the energy is potential, since it may then rebound. If a bond has changed, an atom other than H is over 2 Å from its place, or the slab has gained or lost an atom, it's then relaxed with its back held, which is a sudden quench.", "surface": "The slab was cut from the bulk crystal, with 5 atomic layers. The lowest 2 are held at the bulk's places. For this impact it was repeated sideways, to 2.58 times the area. The cell is Cu₁₅₅, over 170 Å², and 8.2 Å thick. Here only 31 atoms count as its back, and the rest are free.", "known_errors": "This is one trajectory, and no yield or mean. The first collision changes smoothly with the aim and the energy, but what leaves and what damage stays can change wholly with a shift of a few tenths of an Å, as a real surface's vibrations would bring. The surface is undamaged, where one under a plasma is soon disordered. The electrons stay in their ground state, so an ion's neutralisation energy and any heating of the electrons are left out. Along the part of its path that lies no more than 1 Å outside the slab, Lindhard and Scharff's formula puts the projectile's loss to them at 6.0 eV (8% of its energy), which is only a rough guide for so slow an atom. The usual cells' sizes and frictions were tested with the learned potential NEP89 and a ZBL repulsion, on 780 impacts of Ar at 25 to 75 eV on 13 surfaces, against cells of about 800 to 1,500 atoms, which for the amorphous ones were wider but no deeper. The projectile's fate was the same in 97%, and the energy that it kept differed by a mean 0.4% of the impact's. Where either cell lost an atom off its top, both lost as many in about 70%. The counts of broken bonds differed by 28% of their mean. In r²SCAN this method passed our check against measured scattering and trapping of noble gases on Pt and W, which doesn't test damage or sputtering. For Xe of 4 to 14 eV on Pt(111), the 89 of 96 trajectories that left at the measured angles lost a mean 47% of their energy, against 53% measured at 800 K (Rettner, Barker and Bethune, Phys. Rev. Lett. 67, 2183 (1991), read off a later replot). Their mean error was 11% of the loss, and 34% of its larger changes, of which 94% had the right sign. That met the mark that we had set beforehand. Of He atoms of 8, 15 and 25 eV on W(100), in a narrower cell of 64 atoms with the c(2×2) reconstruction, 0 of 32, 4 of 32, 9 of 32 weren't reflected, which a thin slab and a short run overstate, against 1%, 6%, 20% measured (van Gorkum and Kornelsen, Radiat. Eff. 52, 25 (1980)). That met the mark that we had set beforehand.", "depths": "Depths count down from the host's top, which is the highest atom of its own elements in the slab at rest, outside any loose molecule, and are negative above that. Bonds are judged by distance.", "first_atoms_near_the_line_of_flight_in_r²SCAN": [{"atom": "Cu", "depth_Å": 0.0, "off_the_line_by_Å": 1.36, "bonded_to": "9 Cu", "its_shortest_bond_Å": 2.51, "Bader_charge_e": -0.03}, {"atom": "Cu", "depth_Å": 0.0, "off_the_line_by_Å": 1.47, "bonded_to": "9 Cu", "its_shortest_bond_Å": 2.51, "Bader_charge_e": -0.03}, {"atom": "Cu", "depth_Å": 0.0, "off_the_line_by_Å": 1.53, "bonded_to": "9 Cu", "its_shortest_bond_Å": 2.51, "Bader_charge_e": -0.03}, {"atom": "Cu", "depth_Å": 2.08, "off_the_line_by_Å": 1.38, "bonded_to": "12 Cu", "its_shortest_bond_Å": 2.52, "Bader_charge_e": 0.03}], "outcome_in_r²SCAN": "The Ar is reflected, and keeps 3.82 eV (5.1% of its energy). Nothing else leaves within 405 fs. No bond is left broken or new.", "the_trajectory_in_r²SCAN": {"fs": 405, "steps": 145, "the_projectile's_greatest_depth_Å": 2.95, "its_closest_approaches_Å": {"Cu": 1.42}, "what_came_clear": [{"what": "Ar", "through": "the top", "clear_after_fs": 313, "kinetic_energy_far_away_eV": 3.82, "degrees_from_the_normal": 13, "turned_by_degrees": 167, "cost_of_the_rest_of_its_way_when_taken_out_eV": 0.02}], "greatest_kinetic_energy_of_one_of_the_slab's_atoms_eV": {"Cu": {"in_the_trajectory": 17.13, "from_a_head-on_collision_of_two_free_atoms": 71.1}}, "where_the_energy_is_at_the_end_eV": {"the_motion_of_all_that_left": 3.82, "the_motion_of_all_that_stayed": 10.8, "potential_energy": 17.46, "taken_up_by_friction": 42.46, "lost_by_the_total's_error": 0.47}, "some_steps": {"columns": ["fs", "the projectile's depth, Å", "its kinetic energy, eV", "its nearest atom, Å", "the slab's kinetic energy, eV", "the potential energy, eV"], "rows": [[0.7, -3.72, 75.03, "Cu 3.96", 0.0, -0.03], [4.1, -3.07, 74.93, "Cu 3.36", 0.0, 0.01], [7.5, -2.42, 74.55, "Cu 2.78", 0.0, 0.38], [11.0, -1.77, 72.95, "Cu 2.24", 0.0, 1.95], [14.5, -1.12, 67.0, "Cu 1.77", 0.09, 7.77], [18.2, -0.48, 50.47, "Cu 1.50", 1.91, 22.54], [22.7, 0.16, 40.63, "Cu 1.57", 11.64, 22.56], [27.3, 0.81, 41.3, "Cu 1.84", 18.39, 15.05], [48.4, 2.9, 2.59, "Cu 1.42", 36.03, 36.24], [137.6, 0.63, 1.36, "Cu 2.36", 16.72, 38.45], [243.0, -2.52, 3.57, "Cu 2.96", 14.77, 23.24], [303.9, -5.05, 3.84, "Cu 4.17", 13.9, 19.73], [345.6, null, null, null, 11.0, 20.19], [387.5, null, null, null, 10.62, 18.58]]}}, "the_hardest_collision": {"about": "The step with the greatest force on the projectile, before anything had left. Its potential energy counts from the slab at rest and the projectile far away, and is a single point in each method on r²SCAN's structures. ", "fs": 48.4, "depth_Å": 2.9, "nearest_atom": "Cu", "distance_Å": 1.42, "r²SCAN_force_eV_per_Å": 55.7, "the_projectile's_kinetic_energy_eV": 2.59, "potential_energy_eV": {"r²SCAN": 36.24, "r²SCAN+rVV10": 35.92, "PBEsol": 35.13, "RPBE": 39.93}, "the_methods'_spread": "4.80 eV, which is 6% of the impact's energy"}, "starting_structure": {"about": "36 atoms at and beneath the first contact, relaxed in r²SCAN. All places are in Cartesian Å, with x and y from the aim, and z from the host's top. The line of flight crosses x = y = 0 at z = 0.00.", "cell": [[13.081, 5.035, 0.0], [-10.901, 8.811, 0.0], [0.0, 0.0, 22.2]], "atoms": ["Cu 1.36 -0.03 0.00", "Cu -0.82 1.22 0.00", "Cu -0.81 -1.29 0.00", "Cu 1.36 2.49 0.00", "Cu 1.36 -2.56 0.00", "Cu -3.00 -0.04 0.00", "Cu 3.54 1.22 0.00", "Cu 3.54 -1.29 0.00", "Cu -0.81 3.74 0.00", "Cu -3.00 2.49 0.00", "Cu -0.82 -3.81 0.00", "Cu -3.00 -2.55 0.00", "Cu 3.55 3.74 0.00", "Cu 1.36 5.00 0.00", "Cu 3.54 -3.81 0.00", "Cu 1.36 -5.07 0.00", "Cu -5.17 1.22 0.00", "Cu 0.64 1.22 -2.08", "Cu 0.63 -1.29 -2.08", "Cu -1.55 -0.03 -2.08", "Cu 2.82 -0.03 -2.08", "Cu -1.54 2.49 -2.08", "Cu -1.55 -2.55 -2.08", "Cu 2.82 2.49 -2.08", "Cu 0.64 3.75 -2.08", "Cu 2.82 -2.55 -2.08", "Cu 0.64 -3.81 -2.08", "Cu -3.73 1.22 -2.08", "Cu -3.72 -1.29 -2.08", "Cu -0.09 -0.03 -4.16", "Cu 2.09 1.23 -4.15", "Cu 2.09 -1.29 -4.16", "Cu -0.09 2.49 -4.16", "Cu -0.09 -2.55 -4.15", "Cu -2.27 1.22 -4.16", "Cu -2.28 -1.29 -4.16"]}, "run_times": ["r²SCAN relaxation in VASP (155 atoms): 2,697 s on 32 vCPUs (Intel Xeon).", "single points of a free atom or molecule in VASP, in several spin states (r²SCAN) (1 atoms): 32 s on 16 vCPUs (AMD EPYC).", "a leg of a r²SCAN trajectory in VASP, 3 runs (156 atoms): 6,174 to 12,261 s each on 32 vCPUs (AMD EPYC, Intel Xeon).", "single points in VASP (r²SCAN, r²SCAN+rVV10, PBEsol, RPBE), 2 runs (155 to 156 atoms): 1,386 to 2,051 s each on 32 vCPUs (AMD EPYC).", "single points of a free atom or molecule in VASP, in several spin states (r²SCAN, r²SCAN+rVV10, PBEsol, RPBE) (1 atoms): 54 s on 16 vCPUs (AMD EPYC).", "r²SCAN relaxation in VASP, after an impact (155 atoms): 5,074 s on 32 vCPUs (Intel Xeon).", "r²SCAN single point in VASP, with Bader's charges by critic2 (155 atoms): 992 s on 32 vCPUs (Intel Xeon)."]}